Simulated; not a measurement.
{"formula": "CsYb3Se4", "space_group": "P6_3/mmc", "property": "magnetic ground state among collinear orders", "method": {"name": "r²SCAN+rVV10", "program": "dft", "known_error": "On compounds of Ce, Yb and the actinides in our tests, it told rightly whether a magnet has a net moment or is an antiferromagnet in 29 of 41, and gave moments to 30 of 43 that have no magnetic order. Its competing phases and elements may have used any of our builds. Put on one zero, their energies agreed within 0.13 meV per atom in nine of ten, but about one magnetic run in fifty ended in another state."}, "notes": ["The moments are spins alone, and a site's is that within a sphere whose radius is about 0.4 of its atom's shortest bond.", "A label such as Yb1 counts that element's sites, in the structure's order.", "The values with spin–orbit coupling rest on a further run, with no atom moved and the spins started along c. All the others leave it out.", "r²SCAN binds trivalent Yb too weakly, by about 0.6 eV for each Yb atom beyond its usual error, and divalent YbCl₂ by 0.4, in our tests against measurement. It also puts Yb's filled 4f levels too high, which narrows the gap of a compound of divalent Yb or closes it.", "r²SCAN+rVV10 can give a metal moments that are too large, or that the real one lacks, and can choose the wrong order."], "caution": "Some of these results are doubtful; see the notes after them.", "structure": {"cell": {"a": 4.175, "c": 29.95}, "sites": [["Cs", "2c", "1/3", "2/3", 0.25], ["Yb", "2a", 0, 0, 0], ["Yb", "4f", "1/3", "2/3", 0.6148], ["Se", "4e", 0, 0, 0.1627], ["Se", "4f", "1/3", "2/3", 0.0546]], "relaxed_in": "r²SCAN+rVV10", "starting_structure": "a calculated one from the Materials Project"}, "values": {"magnetic_order": "ferromagnetic", "kind_of_order_is_decided_in_this_method": false, "net_moment_μB_per_formula_unit": 1.0, "magnetisation_T": 0.052, "site_moments_μB": {"Yb1": 0.23, "Yb2": 0.38}, "spin_polarisation_at_fermi_level_percent": -100, "whole_band_gap_of_the_insulating_spin_eV": 1.05, "with_spin_orbit": {"sizes_of_spin_moments_μB": {"Yb": {"from": 0.07, "to": 0.25}}, "net_spin_moment_μB_per_formula_unit": 0.42}, "without_it_on_the_same_k_points": {"sizes_of_spin_moments_μB": {"Yb": 0.32}, "net_spin_moment_μB_per_formula_unit": 1.0}, "list_of_orders": [{"order": "spins opposed in 2/3 of the Yb2–Yb2 pairs at 4.17 Å, 1/3 at 7.29 Å and none at 8.10 Å", "energy_meV_per_magnetic_atom": -19.3}, {"order": "spins opposed in 2/3 of the Yb2–Yb2 pairs at 4.17 Å, 2/3 at 7.29 Å and none at 8.10 Å", "energy_meV_per_magnetic_atom": -18.6}, {"order": "spins opposed in 2/3 of the Yb2–Yb2 pairs at 4.17 Å, 2/3 at 7.29 Å and all at 8.10 Å", "energy_meV_per_magnetic_atom": -18.6}, {"order": "spins opposed in 2/3 of the Yb2–Yb2 pairs at 4.17 Å, 1/3 at 7.29 Å and all at 8.10 Å", "energy_meV_per_magnetic_atom": -17.2}, {"order": "parallel spins", "energy_meV_per_magnetic_atom": 0}]}, "ground_state": {"method": "r²SCAN+rVV10", "program": "dft", "energy_above_hull_meV_per_atom": 0}, "notes_on_the_results": {"notes": ["By their coarse meshes of k-points, the list's energies can be several meV off.", "The polarisation is averaged over about 0.1 eV, and is negative since it favours the minority spin.", "The magnetic order is undecided, since the lowest states are too close to rank with confidence. One of them has a net moment of 0.2 μB per formula unit, and the values are for another. The pairs that Se bridges at over 140° are Yb–Se–Yb at 5.92 Å (177°).", "This is the lowest state found from 14 collinear starts. The list's distances and energies, per Yb, are from rougher runs with fewer k-points, on the structure relaxed from parallel spins. With the full k-points, and relaxed only where that promised a gain, the best other state lies 3.5 meV per Yb higher. The list leaves out further states, from −6.8 up.", "The rougher runs and the final ones disagree by far more than their k-points explain, so they probably reached different fillings of the orbitals. So the differences from parallel spins in the list aren't couplings of the spins, and the order is in doubt.", "It is a half-metal, with its gap in the majority spin.", "With an open 4f shell on Yb, the crystal may really have a gap: in our tests r²SCAN left none in NaYbS₂, to which HSE06 gave 2.2 eV."]}}